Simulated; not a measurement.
{"formula": "TmOsB4", "space_group": "Pbam", "property": "Mössbauer parameters", "of": {"nucleus": "189Os"}, "method": {"name": "r²SCAN", "program": "our DFT code", "known_error": "These runs use's own PAW data, which differ from the ground state's."}, "notes": ["The parameters are for atoms at rest. Velocities are for the γ ray of 36.2 keV. The coupling is eQVzz, for the ground level's tabulated quadrupole moment Q of +860 mb (Stone, IAEA, INDC(NDS)-0833, 2021).", "The isomer shift is against a source of ¹⁸⁹Ir, from the density at the nucleus by a straight line that is fitted to the measured shifts of 5 sites. So few sites, none of them in an alloy, make the known error itself unsure, and three of them are complex ions, which we calculated in salts of our own choice. We haven't compared this nucleus's calculated couplings with measured ones. Any hyperfine field from the 4f moments of Tm is left out.", "Spin–orbit coupling is left out, which can move the gradients at and beside Os. In our tests it moved some heavy elements' by next to nothing, and Bi's in Bi₂Se₃ by over half.", "The remaining notes are on the crystal's structure and ground state.", "Tm is calculated as trivalent, with its 4f electrons held in the core, so their moment and levels are left out. Its PAW file is pslibrary's, regenerated with an added f projector that was set by agreement with VASP.", "The ground state's values with spin–orbit coupling are our DFT code's without it, plus the changes that VASP finds in r²SCAN, since our DFT code can't add it with our PAW files that hold 4f electrons in the core."], "structure": {"cell": {"a": 5.911, "b": 11.434, "c": 3.539}, "sites": [["Tm", "4g", 0.1286, 0.1501, 0], ["Os", "4g", 0.142, 0.4061, 0], ["B", "4h", 0.0242, 0.692, 0.5], ["B", "4h", 0.1129, 0.5472, 0.5], ["B", "4h", 0.1357, 0.9703, 0.5], ["B", "4h", 0.2091, 0.814, 0.5]], "relaxed_in": "r²SCAN", "starting_structure": "a calculated one from the Materials Project"}, "values": {"sites": {"Os": {"isomer_shift_mm_per_s": 0.11, "quadrupole_coupling_mm_per_s": 4.68, "Vzz_1e21_V_per_m2": 6.57, "asymmetry": 0.6, "Vzz_axis": "along c"}}}, "ground_state": {"method": "r²SCAN", "program": "our DFT code", "energy_above_hull_meV_per_atom": 0, "magnetic_order_without_4f_moments": "none"}, "notes_on_the_results": {"notes": ["By Löwdin's projections in our DFT code, Os's d orbitals hold 6.79 electrons, and dxy + dx²−y² − (dxz + dyz)/2 − dz² is +0.26, with z along the axis of Vzz. These counts move charge from anions to cations, so they compare only between sites with like neighbours, and to about 0.03 electron. A positive imbalance makes Vzz more positive, but uneven p orbitals, which aren't counted, often outweigh it."]}, "run_times": {"this_property": ["Our DFT code, r²SCAN single point with electric field gradients (24 atoms, 810 k-points): 2.9 min on 4 vCPUs (Intel Xeon).", "Our DFT code, r²SCAN single point with electric field gradients on a coarser k-mesh as a check (24 atoms, 360 k-points): 36 s on 4 vCPUs (Intel Xeon).", "Our DFT code, r²SCAN single point (24 atoms, 360 k-points): 16 s on 16 vCPUs (AMD EPYC).", "Together these used 18 vCPU-minutes."]}}